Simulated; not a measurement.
{"formula": "Cd2Ta2O7", "space_group": "Fd-3m", "property": "large polarons", "method": {"name": "r²SCAN, by Fröhlich's model and Feynman's solution of it, from the band masses, the Born charges and the vibrations at Γ", "program": "dft", "known_error": "In our tests on six simple semiconductors and halides, the electrons' coupling lay within 20% of the value that follows from measurements in five (listed by Devreese, arXiv:cond-mat/0004497) and was half of it in CuCl (whose measured phonon we took from memory), and holes, edges of d or f bands and compounds of Pb, Bi or Po weren't tested."}, "notes": ["Spin–orbit coupling is left out. Where an edge is made of the levels of Ta, other than s levels, it can change that carrier's mass severalfold, and the other values change with the mass.", "Masses are in electron masses, at the polar phonons' energy from each band edge, and α is the Fröhlich coupling. The model leaves out short-range forces, which can trap a carrier whatever its α.", "The remaining notes are on the crystal's structure and ground state.", "The gap in r²SCAN is typically 20 to 30% too narrow, by our tests."], "structure": {"origin_choice": 2, "cell": {"a": 10.391}, "sites": [["Cd", "16c", 0, 0, 0], ["Ta", "16d", 0.5, 0.5, 0.5], ["O", "8a", 0.125, 0.125, 0.125], ["O", "48f", 0.4321, 0.125, 0.125]], "relaxed_in": "r²SCAN", "starting_structure": "a measured one from the Crystallography Open Database"}, "values": {"electron_frohlich_coupling": 1.58, "electron_polaron_binding_meV": 112, "electron_polaron_mass_m_e": 0.47, "hole_frohlich_coupling": null, "hole_polaron_binding_meV": null, "hole_polaron_mass_m_e": null, "mean_longitudinal_polar_phonon_meV": 70}, "ground_state": {"method": "r²SCAN", "program": "dft", "energy_above_hull_meV_per_atom": 0, "magnetic_order": "none"}, "notes_on_the_results": {"notes": ["ε∞ is 5.15 and ε₀ is 119, and 1/ε∞ − 1/ε₀, as a mean over directions, is 0.186. The longitudinal polar modes that screen most lie between 26 and 93 meV. One mean stands for them only roughly.", "Electrons, at Γ: the conductivity mass is 0.35, and α uses ⟨√m⟩² = 0.35. Summed over the polar modes, α is 1.58, and with a mean phonon of 70 meV the length √(ħ/2mω) is 12.5 Å. The polaron is bound by 112 meV, and its mass is 0.47.", "Holes, at L: the conductivity mass is 1.4, and α uses ⟨√m⟩² = 2.8, over 2 bands. Summed over the polar modes, α is 4.50, and with a mean phonon of 70 meV the length √(ħ/2mω) is 4.4 Å. The polaron is bound by 335 meV, and its mass is 4.5. The bands' mixing, which is left out, would make the polaron heavier. By direction and band, the masses run from about 1.2 to 27 or more, so one mass stands for them only roughly. So heavy a carrier, with so short a length, may really be a small polaron, which this model doesn't describe. None of these numbers for the holes counts as a value, since their band is so far from a parabola that the fitted conductivity mass may be far too light."]}, "run_times": {"this_property": ["r²SCAN DFPT Γ-point phonons, permittivity and Born charges with their ground state (22 atoms, 3×3×3 k-mesh, further k-points of its own for the field's response): 65 s on 4 vCPUs (Intel Xeon 6975P-C).", "r²SCAN DFPT Γ-point phonons with their ground state (22 atoms, 5×5×5 k-mesh): 2.7 min on 4 vCPUs (Intel Xeon 6975P-C).", "r²SCAN single point with band energies (22 atoms, 3×3×3 k-mesh, bands at 49 k-points): 13 s on 16 vCPUs (Intel Xeon).", "r²SCAN single point with band energies (22 atoms, 3×3×3 k-mesh, bands at 35 k-points): 22 s on 4 vCPUs (Intel Xeon).", "Together these used 20 vCPU-minutes."]}}